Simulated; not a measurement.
{"formula": "Hf3Ni12Ga", "space_group": "P4/mmm", "property": "magnetic ground state among collinear orders", "method": {"name": "r²SCAN", "program": "dft", "known_error": "On metals of V to Ni other than oxides and halides in our tests, it told rightly whether a magnet has a net moment or is an antiferromagnet in 82 of 96, made strong magnets' net moments 14% too large on average, and gave moments to 13 of 22 that have no magnetic order. Its competing phases and elements may have used any of our builds. Put on one zero, their energies agreed within 0.13 meV per atom in nine of ten, but about one magnetic run in fifty ended in another state."}, "notes": ["The moments are spins alone, and a site's is that within a sphere whose radius is about 0.4 of its atom's shortest bond.", "A label such as Ni2 counts that element's sites, in the structure's order.", "The values with spin–orbit coupling rest on a further run, with no atom moved and the spins started along c. All the others leave it out.", "Moments that are too large can reverse the polarisation's sign, as they do in iron.", "In our tests r²SCAN made most magnetic metals' net moments too large, a few by over half. A weak moment can be several times too large, and even a large one may not be real."], "caution": "Some of these results are doubtful; see the notes after them.", "values": {"magnetic_order": "ferromagnetic", "kind_of_order_is_decided_in_this_method": false, "net_moment_μB_per_formula_unit": 0.38, "magnetisation_T": 0.023, "site_moments_μB": {"Ni2": 0.21, "Ni5": 0.07}, "spin_polarisation_at_fermi_level_percent": -64, "with_spin_orbit": {"sizes_of_spin_moments_μB": {"Ni": {"from": 0.0, "to": 0.22}}, "net_spin_moment_μB_per_formula_unit": 0.4}, "without_it_on_the_same_k_points": {"sizes_of_spin_moments_μB": {"Ni": {"from": 0.0, "to": 0.22}}, "net_spin_moment_μB_per_formula_unit": 0.4}, "list_of_orders": [{"order": "parallel spins", "energy_meV_per_magnetic_atom": 0}, {"order": "spins opposed in none of the Ni2–Ni2 pairs at 3.67 Å and all at 14.48 Å", "energy_meV_per_magnetic_atom": 0.1}, {"order": "spins opposed in half of the Ni2–Ni2 pairs at 3.67 Å and all at 14.48 Å", "energy_meV_per_magnetic_atom": 8.6}, {"order": "spins opposed in half of the Ni2–Ni2 pairs at 3.67 Å and none at 14.48 Å", "energy_meV_per_magnetic_atom": 8.7}]}, "structure": {"cell": {"a": 3.672, "c": 14.477}, "sites": [["Hf", "1a", 0, 0, 0], ["Hf", "2g", 0, 0, 0.2577], ["Ni", "1c", 0.5, 0.5, 0], ["Ni", "1d", 0.5, 0.5, 0.5], ["Ni", "2h", 0.5, 0.5, 0.2556], ["Ni", "4i", 0, 0.5, 0.1279], ["Ni", "4i", 0, 0.5, 0.3843], ["Ga", "1b", 0, 0, 0.5]], "relaxed_in": "r²SCAN", "starting_structure": "a calculated one from the Alexandria database"}, "ground_state": {"method": "r²SCAN", "program": "dft", "energy_above_hull_meV_per_atom": 12}, "notes_on_the_results": {"notes": ["By their coarse meshes of k-points, the list's energies can be several meV off.", "The polarisation is averaged over about 0.1 eV, and is negative since it favours the minority spin.", "The magnetic order is undecided, since the lowest states are too close to rank with confidence. One of them has opposed spins and no net moment, and the values are for another. DFT often gives a metal weak moments that the real one lacks, so this one's may not be real.", "This is the lowest state found from eight collinear starts. The list's distances and energies, per magnetic atom, are from rougher runs with fewer k-points, on the structure relaxed from parallel spins. With the full k-points, and relaxed only where that promised a gain, the best other state lies 0.2 meV per magnetic atom higher. The list leaves out the state without moments, which lies at +10.2. The atoms that count as magnetic here are 1/12 of the Ni."]}}